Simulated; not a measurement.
{"formula": "TiCrSi", "space_group": "P-62m", "property": "orbital make-up of the electronic states", "method": {"name": "r²SCAN, with Löwdin's projections of the states", "program": "our DFT code", "known_error": "In our tests on 61 crystals, our DFT code and VASP agreed within 0.05 eV on a centre and 1 point on a share nine times in ten, but another choice of orbitals often changes a share by 10 to 60% of itself, and typically moves a centre by 0.1 eV, or by 0.3 for an early metal's d and 0.7 for a metal's p."}, "notes": ["Our DFT code projects the states on free atoms' orbitals, made orthogonal by Löwdin's method, and our own script averages over energy, so counts and shares are approximate.", "A shell's centre is the mean energy of the middle 80% of its filled states, over all its element's atoms, and its marks are the means around their 10% and 90% points. Its count includes its share of the bonds, so a formally empty shell has one too.", "Energies are from the Fermi level, and states are counted down to −17 eV. A shell may have gaps between its marks, so its centre is a mean and needn't be a level. Weight in a distant band can pull a mark far out, and the centre too.", "Densities of states are of both spins, and are converged to about 5%, except beside narrow peaks and in dips. Those at the Fermi level are averaged over about 0.1 eV, so beside a steep edge they take in its tail.", "The rest of the states lies in shells that aren't named, such as most elements' outer s, or in no orbital, as between the atoms. Most metals' empty p shells aren't projected on, so their neighbours' counts and shares take in part of that weight.", "The remaining notes are on the crystal's structure and ground state.", "r²SCAN puts the magnetic metals Cr, Fe and Co too low in energy beside many of their compounds, so one that has been made can seem unstable, most of all where that element is among its competing phases.", "r²SCAN can give a metal moments that are too large, or that the real one lacks, and can choose the wrong order."], "structure": {"cell": {"a": 6.585, "c": 3.319}, "sites": [["Ti", "3f", 0.4066, 0, 0], ["Cr", "3g", 0.7456, 0, 0.5], ["Si", "1a", 0, 0, 0], ["Si", "2d", "1/3", "2/3", 0.5]], "relaxed_in": "r²SCAN", "starting_structure": "a calculated one from the Open Quantum Materials Database"}, "values": {"filled_shells": {"Ti 3d": {"electrons_per_atom": 3.0, "centre_eV": -2.16, "lower_mark_eV": -5.2, "upper_mark_eV": -0.7}, "Cr 3d": {"electrons_per_atom": 5.2, "centre_eV": -2.28, "lower_mark_eV": -4.6, "upper_mark_eV": -1.0}, "Si 3p": {"electrons_per_atom": 3.1, "centre_eV": -3.68, "lower_mark_eV": -5.6, "upper_mark_eV": -1.8}}, "states_at_the_fermi_level_per_eV_per_atom": 0.32, "mean_states_per_eV_per_atom_in_ranges_from_the_fermi_level": {"−1.5 to 0 eV": 0.59, "−0.3 to 0 eV": 0.21, "0 to 0.3 eV": 0.99, "0 to 1.5 eV": 1.03}, "shares_at_the_fermi_level_percent": {"Cr 3d": 57, "Ti 3d": 33, "Si 3p": 5, "the rest": 5}, "states_at_the_fermi_level_per_eV_per_atom_of_its_element": {"Ti 3d": 0.32, "Cr 3d": 0.56, "Si 3p": 0.051}}, "ground_state": {"method": "r²SCAN", "program": "our DFT code", "energy_above_hull_meV_per_atom": 1, "magnetic_order": "ferromagnetic"}, "notes_on_the_results": {"notes": ["Within 1.5 eV of the Fermi level the density of states, per eV and atom and averaged over about 0.1 eV, is highest (1.73) at +1.40 eV. Within 1.5 eV of the Fermi level it is lowest (0.20) at −0.10 eV."]}, "run_times": {"this_property": ["Our DFT code, r²SCAN single point with density of states (9 atoms, 396 k-points, 2,880-point k-mesh for the density of states, spin-polarised): 50 s on 16 vCPUs (AMD EPYC)."]}}